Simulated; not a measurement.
{"formula": "Cu5Ag", "space_group": "P4/mmm", "property": "relaxed structure and formation energy", "method": {"name": "r²SCAN", "program": "dft", "known_error": "On alloys and other crystals with few anions or none in our tests, it missed measured formation enthalpies by 0.05 eV per atom and volumes by 1.5% on average. Its competing phases and elements may have used any of our builds. Put on one zero, their energies agreed within 0.13 meV per atom in nine of ten, but about one magnetic run in fifty ended in another state."}, "notes": ["A learned potential took the relaxation's first steps, and DFT finished it. No distortion of lower symmetry was looked for, except any that an order of spins or orbitals brings, so the crystal may be unstable against one.", "The hull is built from a list of measured and predicted phases of these elements, in the same method. Most of those were relaxed by a learned potential and then loosely by DFT, which in a few left the potential's cell as it was.", "In our tests the cohesive energies of 22 transition metals missed by 0.4 eV per atom on average, and a compound carries its elements' errors in proportion.", "The states at the Fermi level are averaged over about 0.1 eV.", "A label such as Cu1 counts that element's sites, in the structure's order.", "The formation energy is relative to fcc Cu and fcc Ag.", "Our list of phases has no other structure of this formula, so none was compared."], "values": {"formation_energy_eV_per_atom": 0.061, "energy_above_hull_meV_per_atom": 61, "cohesive_energy_eV_per_atom": 3.66, "band_gap_eV": 0.0, "states_at_fermi_level_per_eV_per_atom": 0.29, "unenhanced_sommerfeld_coefficient_mJ_per_K2_per_mol_of_atoms": 0.68, "density_g_per_cm3": 9.46, "volume_Å3_per_atom": 12.45, "magnetic_order": "none", "dimensions_of_bonding": 3, "is_polar": false, "nearest_neighbours_Å": {"Cu–Cu": 2.5, "Ag–Ag": 2.67}, "neighbours": {"Cu1": "12 Cu (8 at 2.50 and 4 at 2.67 Å) [cuboctahedron]", "Cu2": "8 Cu (4 at 2.50 and 4 at 2.67 Å) and 4 Ag at 2.73 Å [cuboctahedron]", "Cu3": "12 Cu (8 at 2.50 and 4 at 2.67 Å) [cuboctahedron]", "Ag": "4 Ag at 2.67 Å and 8 Cu at 2.73 Å [cuboctahedron]"}, "lowest_mixture_of_other_formulas": [{"formula": "Cu", "share_of_atoms": 0.833}, {"formula": "Ag", "share_of_atoms": 0.167}], "energy_above_that_mixture_meV_per_atom": 61}, "structure": {"cell": {"a": 2.667, "c": 10.502}, "sites": [["Cu", "1a", 0, 0, 0], ["Cu", "2g", 0, 0, 0.3117], ["Cu", "2h", 0.5, 0.5, 0.156], ["Ag", "1d", 0.5, 0.5, 0.5]], "relaxed_in": "r²SCAN", "before_relaxation": {"source": "a calculated one from the Open Quantum Materials Database", "space_group": "P4/mmm", "cell": {"a": 2.668, "c": 10.811}, "sites": [["Cu", "1a", 0, 0, 0], ["Cu", "2g", 0, 0, 0.313], ["Cu", "2h", 0.5, 0.5, 0.1571], ["Ag", "1d", 0.5, 0.5, 0.5]]}}, "notes_on_the_results": {"notes": ["No lower state came from starting with parallel spins."]}, "run_times": {"relaxation_and_ground_state": ["The learned potential PET-MAD, first guess at the structure, which DFT may not use (6 atoms): 8 s on 4 vCPUs (AMD EPYC).", "r²SCAN single point, 5 runs (6 atoms): from 4 s (484 k-points, light settings) to 10 s (1,176 k-points) on 4 vCPUs, summing to 37 s.", "r²SCAN relaxation (6 atoms, 484 k-points, 4 steps): 7 s on 4 vCPUs (Intel Xeon 6975P-C).", "r²SCAN single point with band energies (6 atoms, 576 k-points, bands at 275 k-points): 16 s on 4 vCPUs (Intel Xeon 6975P-C).", "Together these used 4.5 vCPU-minutes."]}}